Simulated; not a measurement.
{"formula": "Ca3Pd2Pt", "space_group": "Cmmm", "property": "orbital make-up of the electronic states", "method": {"name": "r²SCAN, with Löwdin's projections of the states", "program": "our DFT code", "known_error": "In our tests on 61 crystals, our DFT code and VASP agreed within 0.05 eV on a centre and 1 point on a share nine times in ten, but another choice of orbitals often changes a share by 10 to 60% of itself, and typically moves a centre by 0.1 eV, or by 0.3 for an early metal's d and 0.7 for a metal's p."}, "notes": ["Our DFT code projects the states on free atoms' orbitals, made orthogonal by Löwdin's method, and our own script averages over energy, so counts and shares are approximate.", "A shell's centre is the mean energy of the middle 80% of its filled states, over all its element's atoms, and its marks are the means around their 10% and 90% points. Its count includes its share of the bonds, so a formally empty shell has one too.", "Energies are from the Fermi level, and states are counted down to −12 eV. A shell may have gaps between its marks, so its centre is a mean and needn't be a level. Weight in a distant band can pull a mark far out, and the centre too.", "Densities of states are of both spins, and are converged to about 5%, except beside narrow peaks and in dips. Those at the Fermi level are averaged over about 0.1 eV, so beside a steep edge they take in its tail.", "The empty d shell of Ca is projected on for the shares, and not for the counts.", "The d shell of Ca is wide enough to take in part of the neighbours' states, so its weight at the Fermi level can be too high.", "These states are calculated without spin–orbit coupling, which would split Pt 5d."], "caution": "Some of these results are doubtful; see the notes after them.", "structure": {"cell": {"a": 4.941, "b": 14.832, "c": 6.959}, "sites": [["Ca", "4k", 0, 0, 0.2523], ["Ca", "8n", 0, 0.3316, 0.2551], ["Pd", "2b", 0.5, 0, 0], ["Pd", "2c", 0.5, 0, 0.5], ["Pd", "4i", 0, 0.1664, 0], ["Pt", "4j", 0, 0.1636, 0.5]], "relaxed_in": "r²SCAN", "starting_structure": "a calculated one from the Alexandria database"}, "values": {"filled_shells": {"Pd 4d": {"electrons_per_atom": 9.7, "centre_eV": -2.6, "lower_mark_eV": -3.3, "upper_mark_eV": -1.9}, "Pt 5d": {"electrons_per_atom": 9.5, "centre_eV": -2.73, "lower_mark_eV": -3.4, "upper_mark_eV": -1.8}}, "states_at_the_fermi_level_per_eV_per_atom": 0.3, "mean_states_per_eV_per_atom_in_ranges_from_the_fermi_level": {"−1.5 to 0 eV": 0.38, "−0.3 to 0 eV": 0.29, "0 to 0.3 eV": 0.27, "0 to 1.5 eV": 0.42}, "shares_at_the_fermi_level_percent": {"Ca 3d": 35, "Pd 4d": 16, "Pt 5d": 8, "the rest": 42}, "states_at_the_fermi_level_per_eV_per_atom_of_its_element": {"Ca 3d": 0.21, "Pd 4d": 0.14, "Pt 5d": 0.14}}, "ground_state": {"method": "r²SCAN", "program": "our DFT code", "energy_above_hull_meV_per_atom": 21, "magnetic_order": "none"}, "notes_on_the_results": {"notes": ["Within 1.5 eV of the Fermi level the density of states, per eV and atom and averaged over about 0.1 eV, is highest (0.66) at the lower end of that range. Within 1.5 eV of the Fermi level it is lowest (0.24) at +0.35 eV.", "The rest of the states lies in shells that aren't named, such as most elements' outer s, or in no orbital, as between the atoms. At the Fermi level it is so large that the named shells are a poor description. Most metals' empty p shells aren't projected on, so their neighbours' counts and shares take in part of that weight."]}, "run_times": {"this_property": ["Our DFT code, r²SCAN single point with density of states, 2 runs (12 atoms, 320 k-points, 1,960-point k-mesh for the density of states): 49 to 50 s each on 16 vCPUs (AMD EPYC).", "Of these, the runs added for the analysis of the shells (methods run: r²SCAN) used 13 vCPU-minutes.", "Of these, the runs added for the analysis of the Fermi level (methods run: r²SCAN) used 13 vCPU-minutes.", "A calculation may also rest on runs that weren't added for it."]}}